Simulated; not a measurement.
{"formula": "La2ScSbO7", "space_group": "Imma", "property": "relaxed structure and formation energy", "method": {"name": "r²SCAN", "program": "dft", "known_error": "On oxides and halides in our tests, it missed measured formation enthalpies by 0.07 eV per atom and volumes by 1% on average. Its competing phases and elements may have used any of our builds. Put on one zero, their energies agreed within 0.13 meV per atom in nine of ten, but about one magnetic run in fifty ended in another state."}, "notes": ["A learned potential took the relaxation's first steps, and DFT finished it. No distortion of lower symmetry was looked for, except any that an order of spins or orbitals brings, so the crystal may be unstable against one.", "The values with spin–orbit coupling rest on a further run, with no atom moved. All the others leave it out.", "The hull is built from a list of measured and predicted phases of these elements, in the same method. Most of those were relaxed by a learned potential and then loosely by DFT, which in a few left the potential's cell as it was.", "In our tests the cohesive energies of 22 transition metals missed by 0.4 eV per atom on average, and a compound carries its elements' errors in proportion.", "A label such as La1 counts that element's sites, in the structure's order.", "Our list of phases has no other structure of this formula, so none was compared.", "The gap in r²SCAN is typically 20 to 30% too narrow, by our tests."], "structure": {"cell": {"a": 7.535, "b": 7.59, "c": 10.664}, "sites": [["La", "4a", 0, 0, 0], ["La", "4c", 0.25, 0.25, 0.25], ["Sc", "4d", 0.25, 0.25, 0.75], ["Sb", "4b", 0, 0, 0.5], ["O", "4e", 0, 0.25, 0.1277], ["O", "4e", 0, 0.25, 0.4323], ["O", "4e", 0, 0.25, 0.8407], ["O", "16j", 0.1926, 0.0371, 0.6239]], "relaxed_in": "r²SCAN", "before_relaxation": {"source": "a guess, made by putting other elements into another crystal's structure, and relaxing or resizing it with learned potentials", "space_group": "Imma", "cell": {"a": 7.528, "b": 7.581, "c": 10.659}, "sites": [["La", "4a", 0, 0, 0], ["La", "4c", 0.25, 0.25, 0.25], ["Sc", "4d", 0.25, 0.25, 0.75], ["Sb", "4b", 0, 0, 0.5], ["O", "4e", 0, 0.25, 0.1277], ["O", "4e", 0, 0.25, 0.431], ["O", "4e", 0, 0.25, 0.8401], ["O", "16j", 0.1934, 0.0374, 0.6238]]}}, "values": {"formation_energy_eV_per_atom": -3.189, "energy_above_hull_meV_per_atom": 0, "cohesive_energy_eV_per_atom": 6.31, "band_gap_eV": 3.48, "gap_is_direct": false, "least_direct_gap_eV": 3.65, "density_g_per_cm3": 6.06, "volume_Å3_per_atom": 13.86, "magnetic_order": "none", "formation_energy_with_spin_orbit_eV_per_atom": -3.185, "band_gap_with_spin_orbit_eV": 3.49, "least_direct_gap_with_spin_orbit_eV": 3.65, "dimensions_of_bonding": 3, "is_polar": false, "nearest_neighbours_Å": {"Sb–O": 1.98, "Sc–O": 2.12, "La–O": 2.29}, "neighbours": {"La1": "8 O (2 at 2.34, 2 at 2.55 and 4 at 2.68 Å)", "La2": "8 O (2 at 2.29, 4 at 2.60 and 2 at 2.71 Å, the nearest two 180° apart)", "Sc": "6 O (2 at 2.12 and 4 at 2.15 Å) [ScO₆ octahedron, angles 82 to 98°]", "Sb": "6 O (4 at 1.98 and 2 at 2.03 Å) [SbO₆ octahedron, angles 84 to 96°]", "O1": "4 La (2 at 2.29 and 2 at 2.34 Å)", "O2": "2 Sb at 2.03 Å (138° apart) and 2 La at 2.71 Å", "O3": "2 Sc at 2.12 Å (126° apart) and 2 La at 2.55 Å", "O4": "1 Sb at 1.98 Å, 1 Sc at 2.15 Å (Sb–O–Sc 132°) and 2 La at 2.60 and 2.68 Å"}, "shortest_distances_of_other_pairs_Å": {"La–La": 3.77, "La–Sb": 3.77, "Sc–Sc": 3.77, "La–Sc": 3.78, "Sc–Sb": 3.78, "Sb–Sb": 3.79}, "lowest_mixture_of_other_formulas": [{"formula": "La3SbO7", "space_group": "Cmcm", "share_of_atoms": 0.5, "formation_energy_eV_per_atom": -3.158, "structure_is_from": "the Materials Project"}, {"formula": "LaSbO4", "space_group": "P2_1/c", "share_of_atoms": 0.273, "formation_energy_eV_per_atom": -2.58, "structure_is_from": "the Materials Project"}, {"formula": "Sc2O3", "space_group": "Ia-3", "share_of_atoms": 0.227, "formation_energy_eV_per_atom": -3.857, "structure_is_from": "the Materials Project"}], "energy_above_that_mixture_meV_per_atom": -29}, "notes_on_the_results": {"notes": ["Through its 8 O, La1 shares edges with 6 La, 4 Sc and 2 Sb. Through its 8 O, La2 shares edges with 6 La, 2 Sc and 4 Sb. Through its 6 O, Sc shares edges with 6 La, and corners with 2 Sc (Sc–O–Sc 126°) and 4 Sb. Through its 6 O, Sb shares edges with 6 La, and corners with 4 Sc and 2 Sb (Sb–O–Sb 138°).", "The formation energy is relative to double hcp La, hcp Sc (ferromagnetic in r²SCAN, unlike the real metal; the moments lower that metal by about 40 meV per Sc atom), rhombohedral Sb and O₂ molecules.", "The relaxed crystal is itself among the listed phases, one built by analogy with a form of Sm₂FeSbO₇.", "No moments survive from a start with parallel spins.", "The band gap is indirect, from the zone-boundary point k = (0, 0, 1) to Γ. The least direct gap lies at Γ. Here k is in the reciprocal axes of the conventional cell."]}, "run_times": {"relaxation_and_ground_state": ["The learned potential PET-MAD, first guess at the structure, which DFT may not use (22 atoms): 19 s on 4 vCPUs (AMD EPYC).", "r²SCAN single point, 3 runs (22 atoms): from 10 s (3×3×3 k-mesh) to 23 s (5×5×5 k-mesh) on 4 vCPUs (AMD EPYC), summing to 51 s.", "r²SCAN relaxation (22 atoms, 3×3×3 k-mesh, 5 steps): 25 s on 4 vCPUs (AMD EPYC).", "r²SCAN single point with band energies (22 atoms, 3×3×3 k-mesh, bands at 55 k-points): 16 s on 16 vCPUs (AMD EPYC).", "r²SCAN single point with band energies (22 atoms, 3×3×3 k-mesh, bands at 8 k-points): 13 s on 4 vCPUs (AMD EPYC).", "r²SCAN+SOC single point with band energies (22 atoms, 3×3×3 k-mesh, bands at 11 k-points): 19 s on 16 vCPUs (AMD EPYC).", "Together these used 17 vCPU-minutes."]}}